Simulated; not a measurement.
{"formula": "Pd4In", "space_group": "C2/m", "property": "optical response and colour of a metal", "method": {"name": "r²SCAN", "program": "dft", "known_error": "In our tests on 21 metals, its reflectance near 633 nm missed the measured one by 4 percentage points in the median, but by 19 to 28 in copper, TiN and AuAl₂, and in an earlier test by 38 in VN."}, "notes": ["The spectrum is that of independent particles, without local fields or spin–orbit coupling. The free electrons' damping isn't calculated, but taken as 0.1 eV. The transitions between bands are smeared by 0.1 eV, and their lifetimes, which would smooth peaks and dips, are left out.", "A reflectance is a flat surface's at normal incidence, and the colour is that of its mirror reflection in daylight. They and ε are means over polarisations. The film is free-standing and has that mean ε, and the sunlight is AM1.5G. The sphere is far smaller than the wavelength, and a value for a range is a mean over photon energy.", "The lowest plasmon is taken as the first energy at which ε₁ rises through zero with an ε₂ under 2, or under 5 if that zero is sharp."], "values": {"unscreened_plasma_energy_of_free_electrons_eV": 4.74, "least_unscreened_plasma_energy_over_polarisations_eV": 4.17, "polarisation_of_plasmon_and_onset": "in the direction in which the crystal conducts best", "lowest_plasmon_eV": null, "interband_onset_eV": null, "reflectance_percent": {"450 nm": 53, "550 nm": 60, "633 nm": 65, "650 nm": 65}, "permittivity_at_633_nm": {"ε1": -9.8, "ε2": 17}, "interband_ε2": {"0.5 eV": 66, "0.75 eV": 60, "1 eV": 45, "1.25 eV": 32, "1.5 eV": 25, "2 eV": 16, "3 eV": 9.8, "5 eV": 5.6}, "plasmonic_quality_−ε1/ε2_at_633_nm": 0.58, "colour_CIELAB": {"L*": 82, "a*": 1, "b*": 7, "C*": 7}, "sunlight_absorbed_by_an_opaque_piece_percent": 34, "daylight_through_a_10_nm_film_percent": 29, "width_of_hyperbolic_range_eV": 0.0, "absorption_of_a_small_sphere_in_water_um2_per_um3": {"400 to 700 nm": 21, "700 to 1350 nm": 4.4}, "mean_interband_ε2_from_800_to_2500_nm": 45}, "structure": {"cell": {"a": 7.468, "b": 4.681, "c": 4.926, "beta": 112.63}, "sites": [["Pd", "4i", 0.1989, 0, 0.5923], ["Pd", "4i", 0.3996, 0, 0.1998], ["In", "2a", 0, 0, 0]], "relaxed_in": "r²SCAN", "starting_structure": "a calculated one from the Alexandria database"}, "ground_state": {"method": "r²SCAN", "program": "dft", "energy_above_hull_meV_per_atom": 48, "magnetic_order": "none"}, "notes_on_the_results": {"notes": ["The free electrons' plasma energy is 4.74 eV (5.4 nearly perpendicular to the ab plane, 4.6 along b and 4.2 at 8° from a). The plasmon is given for light polarised in the direction in which the crystal conducts best. That polarisation's ε₁ first rises through zero at 6.23 eV, but with an ε₂ of 3.9 that is too damped to count as a plasmon. With such a loss a zero counts only if its width is under a fifth of its energy, and this one's width is more than that energy. That polarisation has no plasmon up to 24 eV.", "For light polarised in the direction in which the crystal conducts best, the ε₂ of the transitions between bands is already over 1 at 0.3 eV, the lowest energy that is looked at, so no onset is given.", "At 633 nm, depending on the polarisation, the reflectance runs from 61 to 66%, a contrast of 5 points.", "The absorption of a small sphere of it in water has no strong, clear peak between 0.5 and 5 eV, but rises to 77 μm² per μm³ by 5 eV. The sphere's plasmon needs ε₁ near −3.5 and a small ε₂.", "From 6.00 eV to 6.28 eV, ε₁ is negative for one polarisation and positive for another. But to count as hyperbolic it has to be larger in size than ε₂ in both, and no such range is 0.05 eV wide. Within that stretch it comes nearest at 6.11 eV, where ε is −0.16 + 3.8i along b and 0.15 + 3.7i at 7° from a.", "The remaining notes are on the crystal's structure and ground state.", "The crystal lies 48 meV per atom above another structure of this formula, one from our own calculations in space group I4/m."]}, "run_times": {"this_property": ["r²SCAN single point with independent-particle optics (5 atoms, 800 k-points, 200-point k-mesh for the optics, 89 bands, k·p interpolation between the k-points): 1.9 min on 4 vCPUs (AMD EPYC)."]}}